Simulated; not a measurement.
{"formula": "LiVCoAl", "space_group": "F-43m", "property": "effective masses", "method": {"name": "r²SCAN without spin–orbit coupling or phonons, as the bare bands' conductivity masses, averaged over each edge's carriers at 300 K", "program": "The DFT code and BoltzTraP2 26.3.1", "known_error": "We have no test on the edges of a gap that may lie between d levels, whose masses depend strongly on the functional."}, "notes": ["The distance to the next band is the least at one k-point, among the states within 0.1 eV of the edge.", "The remaining notes are on the crystal's structure and ground state.", "r²SCAN puts the magnetic metals Cr, Fe and Co too low in energy beside many of their compounds, so one that has been made can seem unstable, most of all where that element is among its competing phases.", "In an intermetallic compound, boride, carbide or silicide of a transition metal, the gap in r²SCAN can be too wide as well as too narrow."], "caution": "Some of these results are doubtful; see the notes after them.", "values": {"electron_mass_mₑ": 0.65, "electron_density_of_states_mass_mₑ": 1.4, "effective_density_of_conduction_states_at_300_K_per_cm3": 4.3e+19, "conduction_bottom_at": "X", "distance_to_the_next_conduction_band_eV": 0.39, "hole_mass_mₑ": 0.5, "hole_density_of_states_mass_mₑ": 1.6, "effective_density_of_valence_states_at_300_K_per_cm3": 5.1e+19, "valence_top_at": "W", "distance_to_the_next_valence_band_eV": 1.32}, "structure": {"cell": {"a": 5.724}, "sites": [["Li", "4a", 0, 0, 0], ["V", "4c", 0.25, 0.25, 0.25], ["Co", "4b", 0.5, 0.5, 0.5], ["Al", "4d", 0.75, 0.75, 0.75]], "relaxed_in": "r²SCAN", "starting_structure": "a calculated one from the Alexandria database"}, "ground_state": {"method": "r²SCAN", "program": "dft", "energy_above_hull_meV_per_atom": 84, "magnetic_order": "none"}, "notes_on_the_results": {"notes": ["The gap of these bands, 0.46 eV, is well under HSE06's with spin–orbit coupling, 0.96, but HSE06 can overstate the gaps of such compounds, so either may be the nearer."]}, "run_times": {"this_property": ["r²SCAN single point with band energies, 6 runs (4 atoms, 8×8×8 k-mesh): from 5 s (bands at 72 k-points) to 15 s (bands at 320 k-points) on 4 vCPUs, summing to 46 s.", "BoltzTraP2, band interpolation and Boltzmann transport (4 atoms, 4 bands, 392 irreducible k-points): 33 s on 4 vCPUs (AMD EPYC).", "Together these used 5.3 vCPU-minutes."]}}